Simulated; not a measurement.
{"subject": "Diffusion of one Cu adatom at a B step (with a triangular microfacet) of Mg(0001)", "series": ["Adatoms at a B step (with a triangular microfacet) of Mg(0001), in which the adatom changes", "Cu adatoms at a B step (with a triangular microfacet) of metals' close-packed faces, in which the substrate's metal changes"], "substrate": "The cell has Mg₁₀₈ and one adatom, in 9.53 × 22.60 Å at 90°, and is 26.6 Å high. It was cut from the hcp crystal (a = 3.177 Å in r²SCAN+rVV10, and r²SCAN+rVV10's c/a of 1.618), with close-packed rows along x, and its lowest 54 atoms are held. The slab is the vicinal (1 0 -1 8) face, whose straight steps have no kinks and lie only four or five rows apart. The clean slab was relaxed in each semilocal method, also from one random shake, which found nothing lower by over 0.02 eV. No other reconstruction was tried, whatever the real face does.", "method": {"r²SCAN+rVV10": "Plane-wave PAW in the DFT code, with a cutoff of 450 eV (the middle of a smooth one), 4 × 2 k-points shifted off Γ, Gaussian smearing of 0.15 eV extrapolated to zero, and a dipole correction. Sites and saddles were run without spin, unless a test of each found a lower magnetic state. Each site and saddle is converged to 0.03 eV/Å on DFT's own forces, and each saddle's DFT curvature along its path is negative or nearly zero, unless a doubt says otherwise. Forces had an SCF tolerance of 1e-6 eV an atom, which is looser than the default. Each energy had the default, and the program's search for lower electronic states.", "PBEsol": "Converged in the same way at its own lattice constant (-0.0%), with a cutoff of 420 eV. Its points began at r²SCAN+rVV10's, and it had no search of its own for other sites or paths.", "RPBE": "Converged in the same way at its own lattice constant (+1.7%), with a cutoff of 420 eV. Its points began at r²SCAN+rVV10's, and it had no search of its own for other sites or paths.", "search": "The learned potential PET-MAD-S v1.6.0, corrected to this case's 33 r²SCAN+rVV10 points, proposed the structures. From 23 unlike places it found 9 sites and traced 4 paths between sites, and 2 exchanges with one surface atom, of which DFT followed the lowest if it came within about 0.6 eV of the hops. Every energy here is DFT's, but which sites a saddle joins, and the stability of each point in other directions, rest on that corrected potential.", "left_out": "The energies have no zero-point or thermal part, and no spin–orbit coupling. The cell is neutral, and the surface has no defects but those named."}, "known_errors": ["Against 5 measured barriers along steps, r²SCAN+rVV10's median error is 35% (0.27 eV), and against 10 measured Ehrlich–Schwoebel barriers it is 0.15 eV (120% of their mean size), with 0.68 eV the worst. PBEsol's are 39% and 136%, and RPBE's 30% and 98%. Always guessing the median measured value would err by 18% and 0.05 eV (44%), so both miss our marks. It was noticed afterwards that one measured descent probably counts from a trap at the step's brink. Counted so, r²SCAN+rVV10's median error falls to 0.10 eV (85%), which still misses. Real steps have kinks, at which descent can be easier. On flat faces, mostly of metals, r²SCAN+rVV10's barriers have a median error of 26% against 87 measurements, which misses our mark of 20%.", "Against 26 measured adsorption energies of metal atoms, nearly all on metals, r²SCAN+rVV10's median error is 26% (0.53 eV; always guessing the measured median gives 15%), and it binds too strongly in 21. That misses our mark of 10%.", "A harder search from other starts, begun on another potential, was made for 7 random cases of this sort (1 slower one had not ended, and may do worse). It changed none of 27 barriers by over 0.03 eV, and 1 more had a value in only one of the searches. Rearranged structures are only met by chance, and it met one over 0.1 eV below the usual search's lowest in none of those cases.", "In 4 random cases at steps, one more layer with a finer k-mesh and more vacuum changed barriers by a mean of 0.02 eV (4% of their mean size) and at most 0.05 eV, and adsorption energies by a mean of 0.01 eV (1% or less of their mean size) and at most 0.01 eV. It changed one case's Ehrlich–Schwoebel barriers by more, from +0.09 to -0.06 eV by a hop, and from -0.07 to -0.16 by exchange. Wider terraces weren't tried. "], "meanings": "An adsorption energy is from the clean slab and the free atom, and is negative where the atom binds. The terrace's hop runs along the step, between the first and second rows behind the edge's own. A barrier for descending counts from the lowest site at the brink, or from the terrace's if the brink has none. An Ehrlich–Schwoebel barrier is the descent's saddle less that of the terrace's hop. In an exchange the adatom takes the place of an atom of the edge, and pushes it out to the step's foot. Exchange on the terrace and along the foot isn't covered, though on some (100) faces it is the terrace's easier move.", "doubts": ["Some of these results are doubtful; see the notes after them."], "energies_eV": {"barrier for hopping on the terrace": {"r²SCAN+rVV10": 0.028, "PBEsol": 0.02, "RPBE": 0.035}, "barrier for hopping along the step's foot": {"r²SCAN+rVV10": 0.255, "PBEsol": 0.26, "RPBE": 0.224}, "barrier for descending by a hop": {"r²SCAN+rVV10": 0.403, "PBEsol": 0.383, "RPBE": 0.248}, "Ehrlich–Schwoebel barrier, by a hop": {"r²SCAN+rVV10": 0.269, "PBEsol": 0.267, "RPBE": 0.107}, "barrier for descending by exchange": {"r²SCAN+rVV10": 0.003, "PBEsol": 0.001, "RPBE": 0.02}, "Ehrlich–Schwoebel barrier, by exchange": {"r²SCAN+rVV10": -0.131, "PBEsol": -0.115, "RPBE": -0.12}, "energy at the step's foot, from the terrace": {"r²SCAN+rVV10": -0.802, "PBEsol": -0.793, "RPBE": -0.627}, "adsorption energy at the step's foot": {"r²SCAN+rVV10": -3.47, "PBEsol": -3.508, "RPBE": -2.765}, "adsorption energy in the rearranged structure": {"r²SCAN+rVV10": -3.698}}, "agreement_between_methods": ["The barrier for hopping along the step's foot spans 0.036 eV among these 3 methods, or 15% of their mean size.", "The adsorption energy at the step's foot spans 0.743 eV among these 3 methods, or 23% of their mean size.", "Of descent by a hop and descent by exchange, descent by exchange is lower in r²SCAN+rVV10, PBEsol and RPBE.", "They agree on the sign of each energy that more than one of them gives."], "rates_per_second": {"about": "At 25, 100, 250 and 400 °C, for crossing one copy of that saddle from the site that its barrier counts from, by transition-state theory with no tunnelling or recrossing. Every method takes r²SCAN+rVV10's prefactors, which treat the adatom alone, on a held slab, as a quantum harmonic oscillator. The prefactors haven't been checked against measurements, and an error of 0.1 eV in a barrier changes a rate 49-fold at 25 °C and 5.6-fold at 400 °C.", "hopping on the terrace": {"prefactor": "2.1e12, 2.1e12, 2.1e12, 2.1e12 (from vibrations of 2.7, 2.7 and 3.9 THz at the site, and 3.5 and 3.9 THz across the saddle)", "note": "The barrier is under 3 kT from 25 °C in r²SCAN+rVV10, PBEsol and RPBE. The motion is then no longer by separate hops, and the rate is only a scale.", "r²SCAN+rVV10": "7.1e11, 8.8e11, 1.1e12, 1.3e12", "PBEsol": "9.6e11, 1.1e12, 1.3e12, 1.5e12", "RPBE": "5.4e11, 7.1e11, 9.6e11, 1.1e12", "fastest_over_slowest": "1.8, 1.6, 1.4, 1.3"}, "hopping along the step's foot": {"prefactor": "2.2e12, 2.2e12, 2.2e12, 2.2e12 (from vibrations of 2.5, 3.4 and 4.0 THz at the site, and 3.5 and 4.3 THz across the saddle)", "r²SCAN+rVV10": "1.1e8, 7.9e8, 7.7e9, 2.7e10", "PBEsol": "8.9e7, 6.8e8, 6.9e9, 2.5e10", "RPBE": "3.6e8, 2.1e9, 1.5e10, 4.6e10", "fastest_over_slowest": "4.1, 3.1, 2.2, 1.9"}, "descending by a hop": {"prefactor": "2.5e12, 2.5e12, 2.5e12, 2.5e12 (from vibrations of 2.7, 2.9 and 4.0 THz at the site, and 3.2 and 3.9 THz across the saddle)", "r²SCAN+rVV10": "3.9e5, 9.1e6, 3.3e8, 2.4e9", "PBEsol": "8.5e5, 1.7e7, 5.2e8, 3.4e9", "RPBE": "1.6e8, 1.1e9, 1.0e10, 3.5e10", "fastest_over_slowest": "4.2e2, 1.2e2, 31, 14"}, "descending by exchange": {"prefactor": "2.1e12, 2.1e12, 2.1e12, 2.1e12 (assumed to be that for hopping on the terrace, so these rates may be tenfold off or more)", "note": "The barrier is under 3 kT from 25 °C in r²SCAN+rVV10, PBEsol and RPBE. The motion is then no longer by separate hops, and the rate is only a scale.", "r²SCAN+rVV10": "1.9e12, 1.9e12, 2.0e12, 2.0e12", "PBEsol": "2.0e12, 2.0e12, 2.1e12, 2.1e12", "RPBE": "9.6e11, 1.1e12, 1.3e12, 1.5e12", "fastest_over_slowest": "2.1, 1.8, 1.5, 1.4"}}, "sites_and_saddles_in_r²SCAN+rVV10": {"terrace site": {"nearest_neighbours_A": "2 Mg at 2.53, 1 Mg at 2.54", "distance_beyond_the_edge's_row_A": -4.52, "height_over_the_edge's_row_A": 1.66, "most_displaced_atom_of_the_slab": "Mg, by 0.11 Å", "adatom's_Hirshfeld_moment_muB": 0.0, "change_in_the_work_function_eV": -0.02, "atoms_around_the_adatom_A": "Cu 0.00 0.00 0.00; Mg 1.65 -0.53 -1.84; Mg -1.65 -0.53 -1.84; Mg 0.00 2.25 -1.17; Mg 0.00 -3.18 -2.35; Mg 3.17 2.15 -1.12; Mg -3.17 2.15 -1.12"}, "saddle on the terrace": {"energy_over_the_terrace_site_eV": 0.028, "nearest_neighbours_A": "1 Mg at 2.47, 1 Mg at 2.48, 1 Mg at 2.69", "distance_beyond_the_edge's_row_A": -3.85, "height_over_the_edge's_row_A": 1.61, "most_displaced_atom_of_the_slab": "Mg, by 0.24 Å", "adatom's_Hirshfeld_moment_muB": 0.0, "change_in_the_work_function_eV": -0.01, "adatom's_rough_share_of_the_motion_along_the_path": 0.71, "atoms_around_the_adatom_A": "Cu 0.00 0.00 0.00; Mg 0.54 -1.29 -2.04; Mg -1.25 1.67 -1.35; Mg 1.96 1.44 -1.16; Mg -2.61 -1.15 -1.74; Mg 0.43 4.17 -0.66"}, "site at the brink": {"energy_over_the_terrace_site_eV": -0.106, "nearest_neighbours_A": "2 Mg at 2.52, 1 Mg at 2.53", "distance_beyond_the_edge's_row_A": -0.89, "height_over_the_edge's_row_A": 1.62, "most_displaced_atom_of_the_slab": "Mg, by 0.14 Å", "adatom's_Hirshfeld_moment_muB": 0.0, "change_in_the_work_function_eV": 0.0, "atoms_around_the_adatom_A": "Cu 0.00 0.00 0.00; Mg -0.02 -1.45 -2.06; Mg 1.62 1.35 -1.38; Mg -1.65 1.34 -1.38; Mg 3.14 -1.38 -1.88; Mg -3.19 -1.39 -1.89"}, "saddle of the descent by a hop": {"energy_over_the_terrace_site_eV": 0.297, "nearest_neighbours_A": "2 Mg at 2.50", "distance_beyond_the_edge's_row_A": 0.98, "height_over_the_edge's_row_A": 1.59, "most_displaced_atom_of_the_slab": "Mg, by 0.06 Å", "adatom's_Hirshfeld_moment_muB": 0.0, "change_in_the_work_function_eV": 0.0, "adatom's_rough_share_of_the_motion_along_the_path": 0.94, "atoms_around_the_adatom_A": "Cu 0.00 0.00 0.00; Mg 1.65 -0.59 -1.78; Mg -1.65 -0.59 -1.78; Mg 0.00 -3.26 -2.34; Mg 0.00 0.96 -4.01; Mg -3.18 -3.25 -2.32; Mg 3.18 -3.25 -2.33; Mg -4.76 -0.61 -1.79; Mg 1.59 3.58 -3.32; Mg -1.59 3.58 -3.32"}, "saddle of the descent by exchange": {"energy_over_the_terrace_site_eV": -0.103, "nearest_neighbours_A": "1 Mg at 2.49, 1 Mg at 2.51, 1 Mg at 2.59", "distance_beyond_the_edge's_row_A": -0.95, "height_over_the_edge's_row_A": 1.58, "most_displaced_atom_of_the_slab": "Mg, by 0.27 Å", "adatom's_Hirshfeld_moment_muB": 0.0, "change_in_the_work_function_eV": 0.01, "adatom's_rough_share_of_the_motion_along_the_path": 0.55, "atoms_around_the_adatom_A": "Cu 0.00 0.00 0.00; Mg -1.42 1.53 -1.35; Mg 0.31 -1.43 -2.04; Mg 1.82 1.31 -1.28; Mg -2.84 -1.30 -1.77; Mg 3.47 -1.35 -1.85"}, "site at the step's foot": {"energy_over_the_terrace_site_eV": -0.802, "nearest_neighbours_A": "1 Mg at 2.47, 2 Mg at 2.69, 1 Mg at 2.72, 1 Mg at 2.73", "distance_beyond_the_edge's_row_A": 2.22, "height_over_the_edge's_row_A": -0.66, "most_displaced_atom_of_the_slab": "Mg, by 0.27 Å", "adatom's_Hirshfeld_moment_muB": 0.0, "change_in_the_work_function_eV": 0.04, "atoms_around_the_adatom_A": "Cu 0.00 0.00 0.00; Mg -0.02 -0.86 -2.31; Mg 1.53 -2.20 0.17; Mg -1.56 -2.19 0.16; Mg 1.55 1.80 -1.33; Mg -1.58 1.79 -1.32; Mg 3.15 -0.78 -2.08; Mg -3.19 -0.78 -2.08"}, "saddle along the step's foot": {"energy_over_the_terrace_site_eV": -0.547, "nearest_neighbours_A": "1 Mg at 2.51, 1 Mg at 2.55, 2 Mg at 2.60", "distance_beyond_the_edge's_row_A": 2.11, "height_over_the_edge's_row_A": -0.74, "most_displaced_atom_of_the_slab": "Mg, by 0.29 Å", "adatom's_Hirshfeld_moment_muB": 0.0, "change_in_the_work_function_eV": 0.02, "adatom's_rough_share_of_the_motion_along_the_path": 0.73, "atoms_around_the_adatom_A": "Cu 0.00 0.00 0.00; Mg 0.00 -2.48 0.37; Mg 0.00 2.10 -1.45; Mg 1.57 -0.69 -1.95; Mg -1.57 -0.69 -1.95; Mg 3.14 -2.20 0.27; Mg -3.14 -2.20 0.27; Mg 3.15 1.93 -1.25; Mg -3.15 1.94 -1.25"}, "rearranged structure": {"energy_over_the_terrace_site_eV": -1.031, "nearest_neighbours_A": "1 Mg at 2.51, 1 Mg at 2.56, 2 Mg at 2.75, 2 Mg at 2.82, 2 Mg at 2.96", "distance_beyond_the_edge's_row_A": -0.46, "height_over_the_edge's_row_A": -0.46, "most_displaced_atom_of_the_slab": "Mg, by 2.03 Å, with its neighbours 1 Cu at 2.51, 1 Mg at 3.03, 2 Mg at 3.09 Å", "adatom's_Hirshfeld_moment_muB": 0.0, "change_in_the_work_function_eV": -0.06, "atoms_around_the_adatom_A": "Cu 0.00 0.00 0.00; Mg 0.00 2.34 0.91; Mg 0.00 -0.85 -2.42; Mg -1.53 -2.29 -0.02; Mg 1.53 -2.29 -0.02; Mg -2.73 0.39 0.57; Mg 2.73 0.39 0.57; Mg -1.53 1.85 -1.73; Mg 1.53 1.85 -1.73; Mg 3.17 -0.82 -2.34; Mg -3.17 -0.82 -2.34"}}, "clean_surface": {"work_function_eV": {"r²SCAN+rVV10": 3.8, "PBEsol": 3.73, "RPBE": 3.61}}, "free_atom": {"moment_muB": {"r²SCAN+rVV10": 1.0, "PBEsol": 1.0, "RPBE": 1.0}}, "notes_on_the_results": {"doubts": ["The search met a structure in which the atom has gone beneath the surface, or displaced or reacted with its atoms, and which is 0.23 eV lower in r²SCAN+rVV10. So any barriers are those of a metastable adatom. In r²SCAN+rVV10 that structure is the exchange's end."]}, "run_times": ["r²SCAN+rVV10 relaxation of a bulk metal in the DFT code (2 atoms): 15 s on 8 vCPUs (AMD EPYC).", "r²SCAN+rVV10 relaxation of a clean slab (108 atoms): 522 s on 16 vCPUs (AMD EPYC).", "search for sites and paths on the learned potential PET-MAD-S v1.6.0 (109 atoms): 696 s on 8 vCPUs (AMD EPYC).", "r²SCAN+rVV10 single points that steer the search in the DFT code, 5 runs (109 atoms): 9 to 21 s each on one H100.", "search for sites and paths on the learned potential PET-MAD-S v1.6.0, corrected to the DFT points so far, 4 runs (109 atoms): 149 to 285 s each on 8 vCPUs (AMD EPYC, Intel Xeon).", "r²SCAN+rVV10 points that settle a minimum, and its search for lower states, in the DFT code, 6 runs (109 atoms): 33 to 44 s each on one H100.", "r²SCAN+rVV10 points that settle a saddle, and its search for lower states, in the DFT code, 5 runs (109 atoms): 38 to 47 s each on one H100.", "r²SCAN+rVV10 single point of a clean slab, with the search for lower states, in the DFT code (108 atoms): 567 s on 16 vCPUs (Intel Xeon).", "r²SCAN+rVV10 states of a free atom in the DFT code (1 atoms): 31 s on 8 vCPUs (AMD EPYC).", "r²SCAN+rVV10 single points for the adatom's vibrations in the DFT code, 6 runs (109 atoms): 22 to 44 s each on one H100.", "PBEsol relaxation of a bulk metal in the DFT code (2 atoms): 7 s on 8 vCPUs (AMD EPYC).", "PBEsol relaxation of a clean slab, 2 runs (108 atoms): 67 to 362 s each on 16 vCPUs (AMD EPYC 9755, Intel Xeon Platinum 8488C).", "PBEsol single point of a clean slab, with the search for lower states, in the DFT code (108 atoms): 469 s on 16 vCPUs (AMD EPYC 9755).", "PBEsol states of a free atom in the DFT code (1 atoms): 11 s on 8 vCPUs (AMD EPYC).", "PBEsol points that settle a minimum, and its search for lower states, in the DFT code, 3 runs (109 atoms): 23 to 30 s each on one H100.", "PBEsol points that settle a saddle, and its search for lower states, in the DFT code, 5 runs (109 atoms): 25 to 31 s each on one H100.", "RPBE relaxation of a bulk metal in the DFT code (2 atoms): 7 s on 8 vCPUs (AMD EPYC).", "RPBE relaxation of a clean slab, 2 runs (108 atoms): 47 to 486 s each on 16 vCPUs (AMD EPYC 9755, Intel Xeon Platinum 8488C).", "RPBE single point of a clean slab, with the search for lower states, in the DFT code (108 atoms): 495 s on 16 vCPUs (AMD EPYC 9755).", "RPBE states of a free atom in the DFT code (1 atoms): 11 s on 8 vCPUs (AMD EPYC).", "RPBE points that settle a minimum, and its search for lower states, in the DFT code, 3 runs (109 atoms): 46 to 66 s each on one H100.", "RPBE points that settle a saddle, and its search for lower states, in the DFT code, 5 runs (109 atoms): 29 to 55 s each on one H100."]}